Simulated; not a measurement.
{"property": "energy of a planar fault", "host": "Pb", "host_structure": "fcc", "fault": "intrinsic stacking fault on (1 1 1)", "series": ["The intrinsic stacking fault on (1 1 1) in fcc crystals", "Planar faults in fcc Pb"], "definition": "The energy is the excess over the perfect crystal, for each unit of the fault's area.", "method": "r²SCAN, with plane waves and PAW, in a periodic cell of 8 atoms with no vacuum, and one fault in its 23 Å. The stacking defines the structure, so none was searched for. The atoms and the cell relaxed along the normal, keeping the threefold symmetry. The plane waves faded out smoothly about a cutoff of 330 eV, with Gaussian smearing of 0.2 eV, and energies are taken to zero width. The k-mesh was 31×31×5, shifted off Γ. The DFT code's search for lower electronic states ran on each final structure, and included magnetic ones. PBEsol, RPBE and LDA repeated it as single points on r²SCAN's structures, at 300, 300 and 300 eV. The structures were scaled by 0.988 for PBEsol, 1.022 for RPBE and 0.977 for LDA, which brings the pure host to that functional's own volume. There is no spin–orbit coupling, and no vibration or temperature. Neighbours are listed out to 4.31 Å, or to 1.22 times the nearest one's distance if that is more.", "known_errors": "Against measured intrinsic faults in eight fcc metals, three of them from compilations, the median error was 7% (11 mJ/m²) in r²SCAN, 9% in PBEsol and 21% in RPBE. Other stackings weren't checked, nor any hcp metal but Co. Cells half as long again moved 14 faults' energies by 1.2 mJ/m² (0.5%) on average, and at most by 9 (2.5%). A metal's expansion is an estimate, corrected by its leftover stress and a guessed stiffness, and can differ by 0.05 Å from its relaxed structure's.", "fault_energy_mJ_per_m2": {"r2SCAN": 55.2, "PBEsol": 48.0, "RPBE": 47.0, "LDA": 49.1}, "agreement": "The methods agree on the sign. They span 8.2, or 16% of their mean size.", "at_the_fault_r2SCAN": {"energy_for_each_cell_of_the_plane_meV": 37.2, "area_of_that_cell_ang2": 10.8, "expansion_along_the_normal_ang": 0.04, "before_relaxing_mJ_per_m2": 58.8, "layers_by_cubic_or_hexagonal_stacking": "ccchhccc", "nearest_inequivalent_atoms": [{"element": "Pb", "height_ang": -4.35, "stacking": "cubic", "neighbours_ang": "3 Pb at 3.514, 9 Pb at 3.532", "bader_charge_e": 0.0}, {"element": "Pb", "height_ang": -1.47, "stacking": "hexagonal", "neighbours_ang": "9 Pb at 3.532, 3 Pb at 3.574", "bader_charge_e": 0.0}]}, "perfect_crystal_r2SCAN": {"space_group": "Fm-3m (225)", "unstrained_cell_to_which_the_indices_refer": {"a_ang": 4.995, "b_ang": 4.995, "c_ang": 4.995, "alpha": 90.0, "beta": 90.0, "gamma": 90.0}, "bulk_modulus_at_fixed_shape_and_sites_GPa": 44, "atoms": [{"element": "Pb", "neighbours_ang": "12 Pb at 3.532", "bader_charge_e": 0.0}]}, "structure_r2SCAN": {"space_group": "P-3m1 (164)", "cell_ang": [[3.532, 0.0, 0.0], [1.766, 3.059, 0.0], [0.0, 0.0, 23.113]], "atoms_ang": ["Pb 0.000 0.000 -0.016", "Pb 3.532 2.039 2.881", "Pb 1.766 1.020 5.742", "Pb 0.000 0.000 8.626", "Pb 1.766 1.020 11.562", "Pb 0.000 0.000 14.446", "Pb 3.532 2.039 17.307", "Pb 1.766 1.020 20.204"]}, "run_times": ["r²SCAN relaxation of the perfect crystal, in the DFT code (1 atoms): 9 s on 8 vCPUs (AMD EPYC).", "r²SCAN relaxation of a fault, with single points of it and of the perfect crystal, in the DFT code (8 atoms): 265 s on 16 vCPUs (AMD EPYC 9755).", "PBEsol search for the perfect crystal's volume, in the DFT code (1 atoms): 9 s on 8 vCPUs (Intel Xeon).", "PBEsol single points on r²SCAN's structures, in the DFT code (8 atoms): 62 s on 16 vCPUs (Intel Xeon 6975P-C).", "RPBE search for the perfect crystal's volume, in the DFT code (1 atoms): 13 s on 8 vCPUs (Intel Xeon).", "RPBE single points on r²SCAN's structures, in the DFT code (8 atoms): 81 s on 16 vCPUs (AMD EPYC 9755).", "LDA search for the perfect crystal's volume, in the DFT code (1 atoms): 8 s on 8 vCPUs (Intel Xeon).", "LDA single points on r²SCAN's structures, in the DFT code (8 atoms): 55 s on 16 vCPUs (Intel Xeon 6975P-C)."]}